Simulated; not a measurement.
{"formula": "CaAuScS3", "space_group": "Cmcm", "property": "band gap", "method": {"name": "HSE06, without phonons or spin–orbit coupling, but for the values that name the coupling", "program": "dft", "known_error": "In our tests on 150 semiconductors to which it gave 1 to 4 eV, HSE06 missed the measured gap by 0.3 eV on average, and was up to about 1 eV too narrow in ionic ones."}, "notes": ["The change that spin–orbit coupling makes to the gap is from HSE06 made self-consistent with it.", "Coordinates of k are in the reciprocal axes of the conventional cell."], "caution": "The crystal's structure or ground state is in some doubt; see the notes after the results.", "values": {"band_gap_eV": 2.48, "gap_type": "indirect", "valence_top_at": "Γ", "conduction_bottom_at": "zone-boundary point k = (0, 1, 0)", "least_direct_gap_eV": 2.85, "least_direct_gap_at": "Γ", "band_gap_with_spin_orbit_eV": 2.44, "least_direct_gap_with_spin_orbit_eV": 2.82}, "structure": {"cell": {"a": 3.91, "b": 13.639, "c": 10.021}, "sites": [["Ca", "4c", 0, 0.3088, 0.25], ["Au", "4c", 0, 0.6364, 0.25], ["Sc", "4a", 0, 0, 0], ["S", "4c", 0, 0.9511, 0.25], ["S", "8f", 0, 0.3709, 0.521]], "relaxed_in": "r²SCAN", "starting_structure": "a calculated one from the Open Quantum Materials Database"}, "ground_state": {"method": "r²SCAN", "program": "dft", "energy_above_hull_meV_per_atom": 127, "band_gap_eV": 1.76, "band_gap_with_spin_orbit_eV": 1.72, "magnetic_order": "none"}, "notes_on_the_results": {"notes": ["The remaining notes are on the crystal's structure and ground state.", "The crystal's relaxation moved far from the starting structure."]}, "run_times": {"this_property": ["HSE06 single point with band energies (12 atoms, 48 k-points, bands at 1 k-point): 24 s on 16 vCPUs (Intel Xeon).", "HSE06 single point (12 atoms, 20 k-points): 13 s on 16 vCPUs (Intel Xeon).", "HSE06+SOC single point (12 atoms, 20 k-points): 58 s on 16 vCPUs (Intel Xeon).", "Together these used 25 vCPU-minutes."]}}